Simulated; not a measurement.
{"formula": "Zr5TiCo6", "space_group": "C2/m", "property": "electric field gradients and quadrupole couplings", "method": {"name": "r²SCAN", "program": "dft", "known_error": "In our tests on 74 crystals, none a known magnet or with a U, 83 quadrupole couplings lay typically 10% from the measured ones, but small ones can be far off, and in four salts with nearly degenerate d orbitals Fe's Mössbauer splittings were mostly 1.6 to 3 times too large."}, "notes": ["The gradients are for atoms at rest. Vzz is the tensor's principal value of largest size. A coupling is the size of eQVzz/h, for the isotope's tabulated quadrupole moment Q (Stone, IAEA, INDC(NDS)-0833, 2021). A site's number counts its element's sites in the structure's order.", "The gradients are those of the magnetic state, whose order, uneven filling of the orbitals or slight distortion can give a site a gradient or an asymmetry that the structure's symmetry forbids. Where it makes a site's atoms differ, the largest is given. An NQR line leaves out the hyperfine field of that order, which would split it.", "The remaining notes are on the crystal's structure and ground state.", "r²SCAN puts the magnetic metals Cr, Fe and Co too low in energy beside many of their compounds, so one that has been made can seem unstable, most of all where that element is among its competing phases.", "r²SCAN can give a metal moments that are too large, or that the real one lacks, and can choose the wrong order."], "caution": "Some of these results are doubtful; see the notes after them.", "structure": {"cell": {"a": 14.605, "b": 4.191, "c": 6.337, "beta": 102.57}, "sites": [["Zr", "2a", 0, 0, 0], ["Zr", "4i", 0.3254, 0, 0.9119], ["Zr", "4i", 0.3295, 0, 0.415], ["Ti", "2c", 0, 0, 0.5], ["Co", "4i", 0.1392, 0, 0.3262], ["Co", "4i", 0.1395, 0, 0.8137], ["Co", "4i", 0.4999, 0, 0.2659]], "relaxed_in": "r²SCAN", "starting_structure": "a calculated one from the Alexandria database"}, "values": {"sites": {"Zr1": {"Vzz_1e21_V_per_m2": 2.32, "asymmetry": 0.46, "isotope": "91Zr", "quadrupole_coupling_size_MHz": 9.89, "highest_NQR_line_MHz": 2.86}, "Zr2": {"Vzz_1e21_V_per_m2": -2.48, "asymmetry": 0.82, "isotope": "91Zr", "quadrupole_coupling_size_MHz": 10.5, "highest_NQR_line_MHz": 2.87}, "Zr3": {"Vzz_1e21_V_per_m2": 2.1, "asymmetry": 0.34, "isotope": "91Zr", "quadrupole_coupling_size_MHz": 8.95, "highest_NQR_line_MHz": 2.63}, "Ti": {"Vzz_1e21_V_per_m2": 1.11, "asymmetry": 0.9, "isotope": "49Ti", "quadrupole_coupling_size_MHz": 6.65, "highest_NQR_line_MHz": 1.3}, "Co1": {"Vzz_1e21_V_per_m2": 4.44, "asymmetry": 0.04, "Vzz_axis": "along c", "isotope": "59Co", "quadrupole_coupling_size_MHz": 45.0, "highest_NQR_line_MHz": 9.65}, "Co2": {"Vzz_1e21_V_per_m2": 4.09, "asymmetry": 0.02, "Vzz_axis": "along c", "isotope": "59Co", "quadrupole_coupling_size_MHz": 41.6, "highest_NQR_line_MHz": 8.91}, "Co3": {"Vzz_1e21_V_per_m2": -3.69, "asymmetry": 0.18, "Vzz_axis": "at 90° to its shortest bond (to Ti)", "isotope": "59Co", "quadrupole_coupling_size_MHz": 37.5, "highest_NQR_line_MHz": 8.0}}}, "ground_state": {"method": "r²SCAN", "program": "dft", "energy_above_hull_meV_per_atom": 70, "magnetic_order": "antiferromagnetic"}, "notes_on_the_results": {"notes": ["By Löwdin's projections, Co1's d orbitals hold 7.91 electrons, and dxy + dx²−y² − (dxz + dyz)/2 − dz² is +0.06, with z along the axis of Vzz; Co2's d orbitals hold 7.91 electrons, and dxy + dx²−y² − (dxz + dyz)/2 − dz² is +0.04, with z along the axis of Vzz; Co3's d orbitals hold 7.82 electrons, and dxy + dx²−y² − (dxz + dyz)/2 − dz² is −0.03, with z along the axis of Vzz. These counts move charge from anions to cations, so they compare only between sites with like neighbours, and to about 0.03 electron. A positive imbalance makes Vzz more positive, but uneven p orbitals, which aren't counted, often outweigh it.", "At Zr1, Zr2, Zr3 and Ti, a coarser mesh of k-points may change the gradient by up to a quarter, or by 0.04 × 10²¹ V/m² where it is small.", "Where the asymmetry is near 1, Vzz's sign and axis say little."]}, "run_times": {"this_property": ["r²SCAN single point with electric field gradients, 2 runs (24 atoms, spin-polarised): 2.0 min (240 k-points) and 3.7 min (520 k-points) on 16 vCPUs (AMD EPYC).", "r²SCAN single point (24 atoms, 288 k-points, spin-polarised): 3.6 min on 16 vCPUs (AMD EPYC).", "Together these used 2.5 vCPU-hours."]}}